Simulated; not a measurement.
{"formula": "SrCaPbCl6", "space_group": "P4_2nm", "property": "spin–orbit splittings at the band edges", "method": {"name": "r²SCAN with spin–orbit coupling", "program": "dft", "known_error": "In our tests on 11 semiconductors with no atom heavier than tellurium, r²SCAN's split-off energies were typically 5% under the measured ones (in Carrier and Wei, arXiv:cond-mat/0403409), while its gaps are usually too narrow, and its spin splittings have had only one test against measurement (Sakano et al., arXiv:1205.3005)."}, "notes": ["The bands, and so the gap, were made self-consistent with spin–orbit coupling, with no atom moved.", "The remaining notes are on the crystal's structure and ground state.", "Without spin–orbit coupling, the gap in r²SCAN+rVV10 of a halide of Tl or Pb is typically about 10% too narrow.", "With spin–orbit coupling a gap in r²SCAN+rVV10 is usually too narrow, so it needn't be nearer the real one than the gap without."], "structure": {"cell": {"a": 6.573, "c": 13.019}, "sites": [["Sr", "2a", 0, 0, 0], ["Ca", "2a", 0, 0, 0.3337], ["Pb", "2a", 0, 0, 0.6672], ["Cl", "4c", 0.1917, 0.1917, 0.1744], ["Cl", "4c", 0.1922, 0.1922, 0.4924], ["Cl", "4c", 0.2054, 0.2054, 0.8339]], "relaxed_in": "r²SCAN+rVV10", "starting_structure": "a calculated one from the Alexandria database"}, "values": {"r²SCAN_gap_without_the_coupling_eV": 4.99, "r²SCAN_gap_with_the_coupling_eV": 4.04, "valence_top_at": "R", "conduction_bottom_at": "R", "valence_spin_splitting_meV": 0, "conduction_spin_splitting_meV": 0, "conduction_spin_splitting_coefficient_α_eV_Å": 0.08}, "ground_state": {"method": "r²SCAN+rVV10", "program": "dft", "energy_above_hull_meV_per_atom": 61, "magnetic_order": "none"}, "notes_on_the_results": {"notes": ["Without the coupling, neither edge is a threefold level that lies clear of the other bands, so no split-off energy is given.", "Spins at the valence edge: the band's two branches lie within 1 meV of each other. At R the level is fourfold, or nearly, so no one linear coefficient describes it.", "Spins at the conduction edge: the band's two branches lie within 1 meV of each other. Near R they part by 2αk, with a linear coefficient α of 0.08 eV Å along [0 1 0] and next to nothing across it. The spins keep mostly to one axis, along [1 0 0]. Their component along it makes up 100% of their squared length, with each direction of k weighted by its splitting squared. The points that are equivalent to it, or nearly, have other axes, and over them all the share is 50%. Rashba's pattern makes up 50% of the spins' squared length, with the same weights."]}, "run_times": {"this_property": ["r²SCAN single point, 2 runs (18 atoms): 18 s (16 k-points) and 31 s (64 k-points) on 4 vCPUs (Intel Xeon).", "r²SCAN single point with band energies (18 atoms, 16 k-points, bands at 30 k-points): 26 s on 16 vCPUs (Intel Xeon).", "r²SCAN single point with band energies, 2 runs (18 atoms, 16 k-points): 23 s (bands at 7 k-points) and 30 s (bands at 12 k-points) on 4 vCPUs (Intel Xeon).", "r²SCAN+SOC single point with band energies (18 atoms, 16 k-points, with a search for the band edges over many further k-points): 3.6 min on 16 vCPUs (Intel Xeon).", "Together these used 72 vCPU-minutes."]}}